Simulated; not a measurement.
{"formula": "KFeCl4", "space_group": "Pnna", "property": "electric field gradients and quadrupole couplings", "method": {"name": "r²SCAN+U+rVV10 (U = 2.5 eV on Fe)", "program": "dft", "known_error": "In our tests on 74 crystals, none a known magnet or with a U, 83 quadrupole couplings lay typically 10% from the measured ones, but small ones can be far off, and in four salts with nearly degenerate d orbitals Fe's Mössbauer splittings were mostly 1.6 to 3 times too large."}, "notes": ["The gradients are for atoms at rest. Vzz is the tensor's principal value of largest size. A coupling is the size of eQVzz/h, for the isotope's tabulated quadrupole moment Q (Stone, IAEA, INDC(NDS)-0833, 2021). A site's number counts its element's sites in the structure's order.", "The gradients are those of the magnetic state, whose order, uneven filling of the orbitals or slight distortion can give a site a gradient or an asymmetry that the structure's symmetry forbids. Where it makes a site's atoms differ, the largest is given. An NQR line leaves out the hyperfine field of that order, which would split it.", "The remaining notes are on the crystal's structure and ground state.", "In our tests on five chlorides and bromides, the gap in r²SCAN with a U was up to 1.5 eV too narrow.", "r²SCAN+U+rVV10 can choose the wrong magnetic order, or give one to a crystal that really has none."], "values": {"sites": {"K": {"Vzz_1e21_V_per_m2": -0.33, "asymmetry": 0.63, "isotope": "39K", "quadrupole_coupling_size_MHz": 0.475, "highest_NQR_line_MHz": 0.253}, "Fe": {"Vzz_1e21_V_per_m2": -1.69, "asymmetry": 0.15}, "Cl1": {"Vzz_1e21_V_per_m2": 10.0, "asymmetry": 0.08, "Vzz_axis": "towards a neighbouring Fe", "isotope": "35Cl", "quadrupole_coupling_size_MHz": 19.8, "highest_NQR_line_MHz": 9.91}, "Cl2": {"Vzz_1e21_V_per_m2": 9.82, "asymmetry": 0.19, "Vzz_axis": "towards a neighbouring Fe", "isotope": "35Cl", "quadrupole_coupling_size_MHz": 19.4, "highest_NQR_line_MHz": 9.76}}}, "structure": {"cell": {"a": 7.296, "b": 9.642, "c": 9.531}, "sites": [["K", "4d", 0.1787, 0.25, 0.25], ["Fe", "4c", 0.25, 0, 0.6838], ["Cl", "8e", 0.0086, 0.0455, 0.8165], ["Cl", "8e", 0.1675, 0.679, 0.9468]], "relaxed_in": "r²SCAN+U+rVV10 (U = 2.5 eV on Fe)", "starting_structure": "a calculated one from the Materials Project"}, "ground_state": {"method": "r²SCAN+U+rVV10", "program": "dft", "energy_above_hull_meV_per_atom": 0, "magnetic_order": "antiferromagnetic"}, "notes_on_the_results": {"notes": ["By Löwdin's projections, Cl1's p orbital along the axis of Vzz holds 1.75 electrons, and the two across it 1.91 each on average; Cl2's p orbital along the axis of Vzz holds 1.75 electrons, and the two across it 1.92 each on average. These counts move charge from anions to cations, so they compare only between sites with like neighbours, and to about 0.03 electron. In our tests an imbalance of under 0.2 electron followed the gradient poorly.", "The remaining notes are on the crystal's structure and ground state.", "The crystal's relaxation began in space group P2_1 with 24 atoms in the primitive cell, and ended within 0.03 Å of the higher symmetry of space group Pnna."]}, "run_times": {"this_property": ["r²SCAN+U+rVV10 single point with electric field gradients (24 atoms, 54 k-points, spin-polarised): 78 s on 16 vCPUs (AMD EPYC).", "r²SCAN+U+rVV10 single point (24 atoms, 54 k-points, spin-polarised): 89 s on 16 vCPUs (AMD EPYC).", "Together these used 45 vCPU-minutes."]}}